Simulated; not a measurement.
{"formula": "YMgPd4Zn2", "space_group": "R-3m", "property": "relaxed structure and formation energy", "method": {"name": "r²SCAN", "program": "dft", "known_error": "On alloys and other crystals with few anions or none in our tests, it missed measured formation enthalpies by 0.05 eV per atom and volumes by 1.5% on average. Its competing phases and elements may have used any of our builds. Put on one zero, their energies agreed within 0.13 meV per atom in nine of ten, but about one magnetic run in fifty ended in another state."}, "notes": ["A learned potential took the relaxation's first steps, and DFT finished it. No distortion of lower symmetry was looked for, except any that an order of spins or orbitals brings, so the crystal may be unstable against one.", "The hull is built from a list of measured and predicted phases of these elements, in the same method. Most of those were relaxed by a learned potential and then loosely by DFT, which in a few left the potential's cell as it was.", "In our tests the cohesive energies of 22 transition metals missed by 0.4 eV per atom on average, and a compound carries its elements' errors in proportion.", "The states at the Fermi level are averaged over about 0.1 eV.", "A label such as Pd1 counts that element's sites, in the structure's order.", "Our list of phases has no other structure of this formula, so none was compared."], "caution": "Some of these results are doubtful; see the notes after them.", "structure": {"cell": {"a": 4.419, "c": 23.219}, "sites": [["Y", "3a", 0, 0, 0], ["Mg", "3b", 0, 0, 0.5], ["Pd", "6c", 0, 0, 0.1262], ["Pd", "6c", 0, 0, 0.3899], ["Zn", "6c", 0, 0, 0.2441]], "relaxed_in": "r²SCAN", "before_relaxation": {"source": "a calculated one from the Alexandria database", "space_group": "R-3m", "cell": {"a": 4.474, "c": 23.283}, "sites": [["Y", "3a", 0, 0, 0], ["Mg", "3b", 0, 0, 0.5], ["Pd", "6c", 0, 0, 0.1265], ["Pd", "6c", 0, 0, 0.3889], ["Zn", "6c", 0, 0, 0.2452]]}}, "values": {"formation_energy_eV_per_atom": -0.682, "energy_above_hull_meV_per_atom": 63, "cohesive_energy_eV_per_atom": 3.83, "band_gap_eV": 0.0, "states_at_fermi_level_per_eV_per_atom": 0.42, "unenhanced_sommerfeld_coefficient_mJ_per_K2_per_mol_of_atoms": 0.99, "density_g_per_cm3": 8.49, "volume_Å3_per_atom": 16.36, "magnetic_order": "none", "dimensions_of_bonding": 3, "is_polar": false, "nearest_neighbours_Å": {"Mg–Pd": 2.56, "Pd–Zn": 2.66, "Y–Pd": 2.87}, "neighbours": {"Y": "8 Pd (6 at 2.87 and 2 at 2.93 Å) and 6 Zn at 3.29 Å", "Mg": "8 Pd (2 at 2.56 and 6 at 2.72 Å) and 6 Zn at 3.12 Å", "Pd1": "4 Zn (3 at 2.69 and 1 at 2.74 Å), 3 Mg at 2.72 Å, 1 Y at 2.93 Å and 6 Pd (3 at 3.02 and 3 at 3.17 Å)", "Pd2": "1 Mg at 2.56 Å, 4 Zn (3 at 2.66 and 1 at 3.39 Å), 3 Y at 2.87 Å and 3 Pd at 3.02 Å", "Zn": "8 Pd (7 at 2.66 to 2.74 and 1 at 3.39 Å), 3 Mg at 3.12 Å and 3 Y at 3.29 Å"}, "lowest_mixture_of_other_formulas": [{"formula": "MgPd2Zn", "space_group": "P4/mmm", "share_of_atoms": 0.5, "formation_energy_eV_per_atom": -0.67, "structure_is_from": "OQMD"}, {"formula": "YPd2Zn", "space_group": "P6_3/mmc", "share_of_atoms": 0.5, "formation_energy_eV_per_atom": -0.82, "structure_is_by_analogy": true}], "energy_above_that_mixture_meV_per_atom": 63}, "notes_on_the_results": {"notes": ["In a separate calculation of its elastic constants at 0 K, a strain lowered the structure's energy, so it came out mechanically unstable. These values are for it undistorted.", "The formation energy is relative to hcp Y (ferromagnetic in r²SCAN, unlike the real metal; the moments lower that metal by about 40 meV per Y atom), hcp Mg, fcc Pd (ferromagnetic in r²SCAN, unlike the real metal; the moments lower that metal by about 10 meV per Pd atom) and hcp Zn.", "No lower state came from starting with parallel spins."]}, "run_times": {"relaxation_and_ground_state": ["The learned potential PET-MAD, first guess at the structure, which DFT may not use (8 atoms): 14 s on 4 vCPUs (AMD EPYC).", "r²SCAN single point, 5 runs (8 atoms): from 4 s (256 k-points, light settings) to 19 s (864 k-points) on 4 vCPUs (AMD EPYC), summing to 45 s.", "r²SCAN relaxation, 2 runs (8 atoms): 11 s (338 k-points, 6 steps) and 15 s (864 k-points, 9 steps) on 16 vCPUs (AMD EPYC).", "r²SCAN single point with band energies (8 atoms, 392 k-points, bands at 180 k-points): 9 s on 16 vCPUs (AMD EPYC).", "Together these used 13 vCPU-minutes."]}}